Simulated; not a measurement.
{"series": "Capture at the levels of Ru_Ga in wurtzite GaN", "what_changes": "the charge", "about": "These values are gathered from the members' own records, and the series may have further members that aren't given here. A pair of members is compared in the methods that have both. The methods disagree on it if two put it in opposite orders, each by more than any stated margin, and it's otherwise too close to tell if one is within that margin. Signs are counted likewise. A percentage is null where the mean size is within the margin. Agreement between methods doesn't show that they're right.", "quantities": [{"quantity": "the level above the valence band, in eV", "methods_and_checks": ["DFT, in supercells of 120 to 224 sites, with the screened hybrid HSE06, r²SCAN with 1/ε∞ of exact exchange (DD-r²SCAN), the middle-range hybrid HISS and plain r²SCAN. Each has its own band edges and its own curves, along the line between the two charges' minima. A small v is a vacancy. HSE06's levels passed their lab check, missing 55 measured ones, mostly in Si, Ge and GaN, by 0.13 eV on average (10% of the gap), while HISS's and r²SCAN's failed it. HSE06's differences within a host missed by 0.14 eV, nearly their own mean size, its only three in oxides were about 0.4 eV too shallow, and no gate oxide or silicon nitride was checked."], "members": [{"member": "(+2/+1)", "HSE06": 0.47, "DD-r²SCAN": 0.71, "HISS": 0.6}, {"member": "(+1/0)", "HSE06": 2.42, "DD-r²SCAN": 2.57, "HISS": 2.59, "r²SCAN": 1.98}]}, {"quantity": "the mean of the two charges' relaxation energies, in eV", "methods_and_checks": ["DFT, in supercells of 120 to 224 sites, with the screened hybrid HSE06, r²SCAN with 1/ε∞ of exact exchange (DD-r²SCAN), the middle-range hybrid HISS and plain r²SCAN. Each has its own band edges and its own curves, along the line between the two charges' minima. A small v is a vacancy. These missed their lab check: 20 in HSE06, mostly in GaN, were too large by 0.17 eV on average (53% of their mean), as an offset and not a factor, though changes within a host were good to 28%."], "members": [{"member": "(+2/+1)", "HSE06": 0.48, "DD-r²SCAN": 0.48, "HISS": 0.54, "r²SCAN": 0.41}, {"member": "(+1/0)", "HSE06": 0.65, "DD-r²SCAN": 0.68, "HISS": 0.75, "r²SCAN": 0.57}], "agreement": {"margin": 0.03, "all methods": {"on_each_member's_sign": {"disagree": 0}, "on_each_pair's_order": {"disagree": 0}}, "DD-r²SCAN against HSE06": {"on_each_member's_sign": {"disagree": 0}, "on_each_pair's_order": {"disagree": 0}, "mean_difference": 0.015, "mean_absolute_difference_as_percent_of_the_mean_size": 2.7, "mean_absolute_difference_in_changes_between_members_as_percent_of_their_mean_size": 17.6}, "HISS against HSE06": {"on_each_member's_sign": {"disagree": 0}, "on_each_pair's_order": {"disagree": 0}, "mean_difference": 0.08, "mean_absolute_difference_as_percent_of_the_mean_size": 14.2, "mean_absolute_difference_in_changes_between_members_as_percent_of_their_mean_size": 23.5}, "r²SCAN against HSE06": {"on_each_member's_sign": {"disagree": 0}, "on_each_pair's_order": {"disagree": 0}, "mean_difference": -0.075, "mean_absolute_difference_as_percent_of_the_mean_size": 13.3, "mean_absolute_difference_in_changes_between_members_as_percent_of_their_mean_size": 5.9}}}, {"quantity": "the classical barrier to capturing an electron, in eV, where the level is in the gap and the curves give one under 2.5", "methods_and_checks": ["DFT, in supercells of 120 to 224 sites, with the screened hybrid HSE06, r²SCAN with 1/ε∞ of exact exchange (DD-r²SCAN), the middle-range hybrid HISS and plain r²SCAN. Each has its own band edges and its own curves, along the line between the two charges' minima. A small v is a vacancy. These missed their lab check: half of 16 in HSE06 were 0.12 to 2.3 eV where the measured activation energy is under 0.09, so a high one doesn't show that the real capture is slow."], "members": [{"member": "(+2/+1)", "note": "HSE06's is over 2.5."}, {"member": "(+1/0)", "note": "HSE06's, DD-r²SCAN's and HISS's rest on an extended curve.", "HSE06": 0.01, "DD-r²SCAN": 0.08, "r²SCAN": 0.02}]}, {"quantity": "the classical barrier to capturing a hole, in eV, where the level is in the gap and the curves give one under 2.5", "methods_and_checks": ["DFT, in supercells of 120 to 224 sites, with the screened hybrid HSE06, r²SCAN with 1/ε∞ of exact exchange (DD-r²SCAN), the middle-range hybrid HISS and plain r²SCAN. Each has its own band edges and its own curves, along the line between the two charges' minima. A small v is a vacancy. These missed their lab check: half of 16 in HSE06 were 0.12 to 2.3 eV where the measured activation energy is under 0.09, so a high one doesn't show that the real capture is slow."], "members": [{"member": "(+2/+1)", "note": "HISS's rests on an extended curve.", "HSE06": 0.0, "DD-r²SCAN": 0.03, "HISS": 0.0, "r²SCAN": 0.03}, {"member": "(+1/0)"}]}]}